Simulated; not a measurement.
{"formula": "Ca2Ga2GeO7", "space_group": "P2_1", "property": "infrared spectrum", "method": {"name": "r²SCAN, from the harmonic vibrations at Γ and the Born charges", "program": "dft", "known_error": "In our tests of r²SCAN on 200 measured infrared and Raman lines of 41 crystals, half of the frequencies were within 1.6% and nine in ten within 7%, soft ones worst, but no intensity was compared with a measurement."}, "notes": ["By symmetry, the optical modes are 35A + 34B, seen in both Raman and infrared spectra.", "Only a few kinds of bond are examined in naming a mode's motion, so it may also stretch others.", "The lines are at their harmonic, transverse frequencies. Stability away from Γ wasn't calculated. Intensities are areas, averaged over directions and for a mole of the formula as it's written. A relative one has the largest as 100. Brackets give the direction of the field that is absorbed. Only the main shares of the kinetic energy are given.", "The remaining notes are on the crystal's structure and ground state.", "The gap in r²SCAN is typically 20 to 30% too narrow, by our tests."], "caution": "Some of these results are doubtful; see the notes after them.", "structure": {"cell": {"a": 5.183, "b": 7.878, "c": 7.905, "beta": 91.38}, "sites": [["Ca", "2a", 0.004, 0, 0.3942], ["Ca", "2a", 0.0259, 0.317, 0.0704], ["Ga", "2a", 0.4695, 0.5233, 0.8966], ["Ga", "2a", 0.497, 0.6673, 0.2558], ["Ge", "2a", 0.4519, 0.812, 0.6072], ["O", "2a", 0.1869, 0.024, 0.1109], ["O", "2a", 0.2168, 0.3074, 0.3912], ["O", "2a", 0.2901, 0.3332, 0.8206], ["O", "2a", 0.2979, 0.5661, 0.0931], ["O", "2a", 0.2815, 0.7479, 0.4204], ["O", "2a", 0.2994, 0.0097, 0.6331], ["O", "2a", 0.3025, 0.6859, 0.7609]], "relaxed_in": "r²SCAN", "starting_structure": "a calculated one from the Materials Project"}, "values": {"infrared_active_lines": 69, "strongest_line_cm-1": 676, "its_intensity_km_per_mol": 590, "total_intensity_km_per_mol": 6492, "highest_polar_longitudinal_frequency_cm-1": 849, "lines": [{"frequency_cm-1": 28, "symmetry": "B (⊥ b)", "relative_intensity": 3, "raman_active": true, "kinetic_energy": "O 53%, Ca 42%"}, {"frequency_cm-1": 67, "symmetry": "A (∥ b)", "relative_intensity": 0, "raman_active": true, "kinetic_energy": "Ca 61%, Ga 20%, O 18%"}, {"frequency_cm-1": 74, "symmetry": "A (∥ b)", "relative_intensity": 2, "raman_active": true, "kinetic_energy": "O 45%, Ga 28%, Ca 20%"}, {"frequency_cm-1": 81, "symmetry": "B (⊥ b)", "relative_intensity": 3, "raman_active": true, "kinetic_energy": "O 45%, Ca 28%, Ga 19%"}, {"frequency_cm-1": 108, "symmetry": "A (∥ b)", "relative_intensity": 8, "raman_active": true, "kinetic_energy": "Ga 34%, O 24%, Ge 22%"}, {"frequency_cm-1": 110, "symmetry": "B (⊥ b)", "relative_intensity": 9, "raman_active": true, "kinetic_energy": "Ga 41%, Ge 30%, O 25%"}, {"frequency_cm-1": 123, "symmetry": "A (∥ b)", "relative_intensity": 23, "raman_active": true, "kinetic_energy": "Ca 66%, O 16%"}, {"frequency_cm-1": 138, "symmetry": "B (⊥ b)", "relative_intensity": 17, "raman_active": true, "kinetic_energy": "Ca 61%, O 19%, Ga 16%"}, {"frequency_cm-1": 139, "symmetry": "A (∥ b)", "relative_intensity": 0, "raman_active": true, "kinetic_energy": "O 30%, Ga 25%, Ge 25%"}, {"frequency_cm-1": 140, "symmetry": "A (∥ b)", "relative_intensity": 1, "raman_active": true, "kinetic_energy": "Ca 39%, O 27%, Ga 26%"}, {"frequency_cm-1": 147, "symmetry": "A (∥ b)", "relative_intensity": 6, "raman_active": true, "kinetic_energy": "O 33%, Ca 33%, Ga 22%"}, {"frequency_cm-1": 150, "symmetry": "B (⊥ b)", "relative_intensity": 8, "raman_active": true, "kinetic_energy": "Ca 46%, O 33%, Ga 20%"}, {"frequency_cm-1": 155, "symmetry": "A (∥ b)", "relative_intensity": 0, "raman_active": true, "kinetic_energy": "O 33%, Ga 24%, Ca 23%"}, {"frequency_cm-1": 163, "symmetry": "B (⊥ b)", "relative_intensity": 8, "raman_active": true, "kinetic_energy": "Ga 44%, Ca 40%"}, {"frequency_cm-1": 165, "symmetry": "A (∥ b)", "relative_intensity": 0, "raman_active": true, "kinetic_energy": "O 36%, Ca 28%, Ga 19%"}, {"frequency_cm-1": 167, "symmetry": "B (⊥ b)", "relative_intensity": 0, "raman_active": true, "kinetic_energy": "O 37%, Ga 22%, Ca 21%"}, {"frequency_cm-1": 175, "symmetry": "A (∥ b)", "relative_intensity": 0, "raman_active": true, "kinetic_energy": "Ca 59%, Ga 22%"}, {"frequency_cm-1": 178, "symmetry": "B (⊥ b)", "relative_intensity": 0, "raman_active": true, "kinetic_energy": "Ga 28%, Ca 26%, O 24%"}, {"frequency_cm-1": 186, "symmetry": "A (∥ b)", "relative_intensity": 0, "raman_active": true, "kinetic_energy": "Ga 47%, O 36%"}, {"frequency_cm-1": 197, "symmetry": "B (⊥ b)", "relative_intensity": 11, "raman_active": true, "kinetic_energy": "O 55%, Ga 25%"}, {"frequency_cm-1": 209, "symmetry": "A (∥ b)", "relative_intensity": 4, "raman_active": true, "kinetic_energy": "O 59%, Ca 29%"}, {"frequency_cm-1": 213, "symmetry": "B (⊥ b)", "relative_intensity": 14, "raman_active": true, "kinetic_energy": "O 51%, Ca 24%, Ga 21%"}, {"frequency_cm-1": 215, "symmetry": "A (∥ b)", "relative_intensity": 7, "raman_active": true, "kinetic_energy": "O 45%, Ga 37%"}, {"frequency_cm-1": 220, "symmetry": "B (⊥ b)", "relative_intensity": 7, "raman_active": true, "kinetic_energy": "O 58%, Ga 19%"}, {"frequency_cm-1": 222, "symmetry": "B (⊥ b)", "relative_intensity": 11, "raman_active": true, "kinetic_energy": "O 47%, Ga 29%, Ca 20%"}, {"frequency_cm-1": 232, "symmetry": "B (⊥ b)", "relative_intensity": 30, "raman_active": true, "kinetic_energy": "Ca 38%, Ga 29%, O 26%"}, {"frequency_cm-1": 234, "symmetry": "A (∥ b)", "relative_intensity": 0, "raman_active": true, "kinetic_energy": "O 53%, Ca 38%"}, {"frequency_cm-1": 237, "symmetry": "A (∥ b)", "relative_intensity": 6, "raman_active": true, "kinetic_energy": "O 63%, Ga 19%"}, {"frequency_cm-1": 244, "symmetry": "A (∥ b)", "relative_intensity": 44, "raman_active": true, "kinetic_energy": "O 62%, Ga 23%"}, {"frequency_cm-1": 245, "symmetry": "B (⊥ b)", "relative_intensity": 3, "raman_active": true, "kinetic_energy": "O 37%, Ga 31%, Ca 19%"}, {"frequency_cm-1": 246, "symmetry": "B (⊥ b)", "relative_intensity": 37, "raman_active": true, "kinetic_energy": "O 51%, Ca 38%"}, {"frequency_cm-1": 249, "symmetry": "A (∥ b)", "relative_intensity": 5, "raman_active": true, "kinetic_energy": "O 54%, Ca 39%"}, {"frequency_cm-1": 258, "symmetry": "A (∥ b)", "relative_intensity": 14, "raman_active": true, "kinetic_energy": "O 47%, Ca 33%, Ga 17%"}, {"frequency_cm-1": 259, "symmetry": "B (⊥ b)", "relative_intensity": 9, "raman_active": true, "kinetic_energy": "Ca 61%, O 28%"}, {"frequency_cm-1": 283, "symmetry": "A (∥ b)", "relative_intensity": 47, "raman_active": true, "kinetic_energy": "O 71%"}, {"frequency_cm-1": 284, "symmetry": "B (⊥ b)", "relative_intensity": 62, "raman_active": true, "kinetic_energy": "O 63%"}, {"frequency_cm-1": 296, "symmetry": "B (⊥ b)", "relative_intensity": 32, "raman_active": true, "kinetic_energy": "O 59%, Ca 29%"}, {"frequency_cm-1": 310, "symmetry": "A (∥ b)", "relative_intensity": 15, "raman_active": true, "kinetic_energy": "O 77%"}, {"frequency_cm-1": 316, "symmetry": "B (⊥ b)", "relative_intensity": 22, "raman_active": true, "kinetic_energy": "O 70%, Ga 20%"}, {"frequency_cm-1": 317, "symmetry": "A (∥ b)", "relative_intensity": 12, "raman_active": true, "kinetic_energy": "O 62%, Ga 24%"}, {"frequency_cm-1": 319, "symmetry": "B (⊥ b)", "relative_intensity": 0, "raman_active": true, "kinetic_energy": "O 67%"}, {"frequency_cm-1": 347, "symmetry": "A (∥ b)", "relative_intensity": 4, "raman_active": true, "kinetic_energy": "O 64%, Ge 20%"}, {"frequency_cm-1": 402, "symmetry": "B (⊥ b)", "relative_intensity": 0, "raman_active": true, "kinetic_energy": "O 81%"}, {"frequency_cm-1": 404, "symmetry": "A (∥ b)", "relative_intensity": 4, "raman_active": true, "kinetic_energy": "O 81%"}, {"frequency_cm-1": 420, "symmetry": "B (⊥ b)", "relative_intensity": 5, "raman_active": true, "kinetic_energy": "O 81%"}, {"frequency_cm-1": 498, "symmetry": "A (∥ b)", "relative_intensity": 8, "raman_active": true, "kinetic_energy": "O 81%"}, {"frequency_cm-1": 507, "symmetry": "B (⊥ b)", "relative_intensity": 17, "raman_active": true, "kinetic_energy": "O 77%"}, {"frequency_cm-1": 520, "symmetry": "B (⊥ b)", "relative_intensity": 9, "raman_active": true, "kinetic_energy": "O 86%", "motion": "stretches Ga–O"}, {"frequency_cm-1": 522, "symmetry": "A (∥ b)", "relative_intensity": 3, "raman_active": true, "kinetic_energy": "O 76%, Ga 23%", "motion": "stretches Ga–O"}, {"frequency_cm-1": 540, "symmetry": "A (∥ b)", "relative_intensity": 0, "raman_active": true, "kinetic_energy": "O 80%, Ga 18%", "motion": "stretches Ga–O"}, {"frequency_cm-1": 542, "symmetry": "A (∥ b)", "relative_intensity": 4, "raman_active": true, "kinetic_energy": "O 77%, Ga 17%", "motion": "stretches Ga–O"}, {"frequency_cm-1": 543, "symmetry": "B (⊥ b)", "relative_intensity": 39, "raman_active": true, "kinetic_energy": "O 77%, Ga 22%", "motion": "stretches Ga–O"}, {"frequency_cm-1": 552, "symmetry": "B (⊥ b)", "relative_intensity": 21, "raman_active": true, "kinetic_energy": "O 81%"}, {"frequency_cm-1": 585, "symmetry": "A (∥ b)", "relative_intensity": 2, "raman_active": true, "kinetic_energy": "O 84%"}, {"frequency_cm-1": 590, "symmetry": "B (⊥ b)", "relative_intensity": 65, "raman_active": true, "kinetic_energy": "O 78%"}, {"frequency_cm-1": 676, "symmetry": "A (∥ b)", "relative_intensity": 100, "raman_active": true, "kinetic_energy": "O 87%", "motion": "stretches Ga–O"}, {"frequency_cm-1": 679, "symmetry": "B (⊥ b)", "relative_intensity": 86, "raman_active": true, "kinetic_energy": "O 89%", "motion": "stretches Ga–O"}, {"frequency_cm-1": 693, "symmetry": "B (⊥ b)", "relative_intensity": 48, "raman_active": true, "kinetic_energy": "O 88%", "motion": "stretches Ga–O"}, {"frequency_cm-1": 693, "symmetry": "A (∥ b)", "relative_intensity": 0, "raman_active": true, "kinetic_energy": "O 90%", "motion": "stretches Ga–O"}, {"frequency_cm-1": 714, "symmetry": "A (∥ b)", "relative_intensity": 1, "raman_active": true, "kinetic_energy": "O 88%", "motion": "stretches Ga–O and Ge–O"}, {"frequency_cm-1": 718, "symmetry": "B (⊥ b)", "relative_intensity": 63, "raman_active": true, "kinetic_energy": "O 88%", "motion": "stretches Ga–O"}, {"frequency_cm-1": 730, "symmetry": "A (∥ b)", "relative_intensity": 43, "raman_active": true, "kinetic_energy": "O 89%", "motion": "stretches Ga–O and Ge–O"}, {"frequency_cm-1": 776, "symmetry": "A (∥ b)", "relative_intensity": 0, "raman_active": true, "kinetic_energy": "O 88%", "motion": "stretches Ge–O"}, {"frequency_cm-1": 776, "symmetry": "B (⊥ b)", "relative_intensity": 54, "raman_active": true, "kinetic_energy": "O 87%", "motion": "stretches Ge–O"}, {"frequency_cm-1": 789, "symmetry": "B (⊥ b)", "relative_intensity": 6, "raman_active": true, "kinetic_energy": "O 89%", "motion": "stretches Ga–O and Ge–O"}, {"frequency_cm-1": 799, "symmetry": "B (⊥ b)", "relative_intensity": 0, "raman_active": true, "kinetic_energy": "O 89%", "motion": "stretches Ge–O and Ga–O"}, {"frequency_cm-1": 809, "symmetry": "A (∥ b)", "relative_intensity": 16, "raman_active": true, "kinetic_energy": "O 92%", "motion": "stretches Ga–O and Ge–O"}, {"frequency_cm-1": 839, "symmetry": "B (⊥ b)", "relative_intensity": 11, "raman_active": true, "kinetic_energy": "O 92%", "motion": "stretches Ge–O and Ga–O"}, {"frequency_cm-1": 840, "symmetry": "A (∥ b)", "relative_intensity": 2, "raman_active": true, "kinetic_energy": "O 92%", "motion": "stretches Ge–O and Ga–O"}]}, "ground_state": {"method": "r²SCAN", "program": "dft", "energy_above_hull_meV_per_atom": 23, "magnetic_order": "none"}, "notes_on_the_results": {"notes": ["The second strongest line, at 679 cm⁻¹, is 86% as strong as the strongest, so a small error could make them change places.", "The Born charges, as means over directions and each element's atoms, are 2.46 for Ca, 2.59 for Ga, 2.97 for Ge and −1.87 for O. A line's dipole needn't follow from the mean Born charges, since their principal values run from 2.01 to 3.03 for Ga and from −2.66 to −1.29 for O."]}, "run_times": {"this_property": ["r²SCAN DFPT Γ-point phonons, permittivity and Born charges with their ground state (24 atoms, 36 k-points, further k-points of its own for the field's response): 7 s on one H100 GPU."]}}